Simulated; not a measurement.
{"formula": "Sc5Zr5As6", "space_group": "Amm2", "property": "orbital make-up of the electronic states", "method": {"name": "r²SCAN, with Löwdin's projections of the states", "program": "our DFT code", "known_error": "In our tests on 61 crystals, our DFT code and VASP agreed within 0.05 eV on a centre and 1 point on a share nine times in ten, but another choice of orbitals often changes a share by 10 to 60% of itself, and typically moves a centre by 0.1 eV, or by 0.3 for an early metal's d and 0.7 for a metal's p."}, "notes": ["Our DFT code projects the states on free atoms' orbitals, made orthogonal by Löwdin's method, and our own script averages over energy, so counts and shares are approximate.", "A shell's centre is the mean energy of the middle 80% of its filled states, over all its element's atoms, and its marks are the means around their 10% and 90% points. Its count includes its share of the bonds, so a formally empty shell has one too.", "Energies are from the Fermi level, and states are counted down to −17 eV. A shell may have gaps between its marks, so its centre is a mean and needn't be a level. Weight in a distant band can pull a mark far out, and the centre too.", "Densities of states are of both spins, and are converged to about 5%, except beside narrow peaks and in dips. Those at the Fermi level are averaged over about 0.1 eV, so beside a steep edge they take in its tail.", "The rest of the states lies in shells that aren't named, such as most elements' outer s, or in no orbital, as between the atoms. Most metals' empty p shells aren't projected on, so their neighbours' counts and shares take in part of that weight.", "The d shell of Sc is wide enough to take in part of the neighbours' states, so its weight in the filled states and at the Fermi level can be too high."], "values": {"filled_shells": {"Sc 3d": {"electrons_per_atom": 1.9, "centre_eV": -1.93, "lower_mark_eV": -6.3, "upper_mark_eV": -0.3}, "Zr 4d": {"electrons_per_atom": 3.3, "centre_eV": -2.23, "lower_mark_eV": -6.5, "upper_mark_eV": -0.4}, "As 4s": {"electrons_per_atom": 1.5, "centre_eV": -11.83, "lower_mark_eV": -12.5, "upper_mark_eV": -10.3}, "As 4p": {"electrons_per_atom": 3.8, "centre_eV": -3.93, "lower_mark_eV": -5.5, "upper_mark_eV": -2.5}}, "states_at_the_fermi_level_per_eV_per_atom": 0.45, "mean_states_per_eV_per_atom_in_ranges_from_the_fermi_level": {"−1.5 to 0 eV": 0.66, "−0.3 to 0 eV": 0.45, "0 to 0.3 eV": 0.39, "0 to 1.5 eV": 0.66}, "shares_at_the_fermi_level_percent": {"Zr 4d": 48, "Sc 3d": 38, "As 4p": 5, "As 4s": 1, "the rest": 8}, "states_at_the_fermi_level_per_eV_per_atom_of_its_element": {"Sc 3d": 0.56, "Zr 4d": 0.69, "As 4s": 0.007, "As 4p": 0.065}}, "structure": {"cell": {"a": 5.594, "b": 13.923, "c": 8.02}, "sites": [["Sc", "2a", 0, 0, 0], ["Sc", "4d", 0, 0.1293, 0.389], ["Sc", "4e", 0.5, 0.1296, 0.1311], ["Zr", "2b", 0.5, 0, 0.5216], ["Zr", "8f", 0.2502, 0.1664, 0.759], ["As", "2a", 0, 0, 0.6393], ["As", "2b", 0.5, 0, 0.8829], ["As", "4d", 0, 0.1892, 0.0705], ["As", "4e", 0.5, 0.1909, 0.4489]], "relaxed_in": "r²SCAN", "starting_structure": "a calculated one from the Alexandria database"}, "ground_state": {"method": "r²SCAN", "program": "our DFT code", "energy_above_hull_meV_per_atom": 34, "magnetic_order": "none"}, "notes_on_the_results": {"notes": ["Within 1.5 eV of the Fermi level the density of states, per eV and atom and averaged over about 0.1 eV, is highest (0.99) at −0.65 eV. It stays above half of that from −1.38 to −0.38 eV. Within 1.5 eV of the Fermi level it is lowest (0.32) at the lower end of that range."]}, "run_times": {"this_property": ["Our DFT code, r²SCAN single point with density of states (16 atoms, 175 k-points, 1,200-point k-mesh for the density of states): 80 s on 16 vCPUs (AMD EPYC)."]}}